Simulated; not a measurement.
{"formula": "Ag3SbS3", "space_group": "P2_1/c", "property": "lattice thermal conductivity", "of": {"temperature_K": 300}, "method": {"name": "the phonons' Boltzmann equation with three-phonon, four-phonon and isotope scattering, and wave-like tunnelling between branches, on forces from r²SCAN", "program": "The DFT code, phono3py 4.13 and FourPhonon 1.3, with our own scripts for the force constants", "known_error": "In our tests near 300 K, some in PBEsol, crystals that were too anharmonic for this method or had imaginary modes came out at 0.3 to 4 times the measured value."}, "notes": ["An element's sites are numbered in the order in which the structure lists them.", "Wavevectors q are in the reciprocal axes of the conventional cell.", "The values leave out spin–orbit coupling.", "The remaining notes are on the crystal's structure and ground state.", "r²SCAN puts Cu's and Ag's filled d levels too high, so such a compound's gap is typically 0.6 to 1.1 eV too narrow, and can close."], "caution": "Some of these results are doubtful; see the notes after them.", "values": {"conductivity_W_per_m_K": null}, "structure": {"cell": {"a": 6.91, "b": 16.024, "c": 6.275, "beta": 116.4}, "sites": [["Ag", "4e", 0.0161, 0.2428, 0.3038], ["Ag", "4e", 0.0959, 0.5999, 0.5344], ["Ag", "4e", 0.424, 0.1888, 0.202], ["Sb", "4e", 0.3018, 0.0527, 0.6727], ["S", "4e", 0.0367, 0.6359, 0.9487], ["S", "4e", 0.2752, 0.0556, 0.2651], ["S", "4e", 0.4517, 0.6689, 0.6355]], "relaxed_in": "r²SCAN", "starting_structure": "a measured one from the Crystallography Open Database"}, "ground_state": {"method": "r²SCAN", "program": "dft", "energy_above_hull_meV_per_atom": 0, "magnetic_order": "none"}, "notes_on_the_results": {"notes": ["The conductivity isn't settled, since at 300 K the calculated widths of its phonons are on average 16.8% of their frequencies, counting none as over 100%, and we trust this perturbation theory only up to 8%. Without four-phonon scattering, whose calculated rates are unsure once they are so high, the mean width would be 7.5%. The fitted force constants give no imaginary phonon.", "The solution itself came to 0.30 W/(m K), as a mean over directions. That and the figures below may be far off, and count as no values. In our tests, crystals that were too anharmonic mostly came out at 0.4 to 0.9 times their measured conductivities, but CuI at 4 times. The force constants were fitted to the forces in 70 randomly displaced supercells, with Born charges found by perturbation theory with r²SCAN.", "By direction, the solution came to 0.28 W/(m K) along a, 0.32 along b and 0.28 along c, and its principal values are 0.27, 0.31 and 0.32. The lowest lies 31° from a.", "The heat capacity is 1.76 MJ/(m³ K). In displacements as large as classical thermal motion's, the cubic forces are 24% of the harmonic ones. The strongest bonds set that figure, which says little of a loosely held atom. Over all the modes, most of which carry little heat, the phonons' widths are on average 16.8% of their frequencies, and would be 7.5% without four-phonon scattering. Four-phonon collisions make 33% of the scattering of those that carry the heat.", "Half of the heat is carried by phonons below 22 cm⁻¹, and nine tenths below 253, in a spectrum that reaches 342 and whose widest gap runs from 130 to 171. Half is carried by free paths of over 0.95 nm, in modes that hold 1.2% of the heat capacity. Half is carried by phonons that are faster than 0.86 km/s, and half by those that live longer than 1.3 ps. These medians follow whichever modes still carry the heat, so more scattering can raise them.", "By frequency, in steps of 50 cm⁻¹ from zero, the shares of the heat are 61, 13, 8, 3, 5, 4 and 6%. By branch, counted from the lowest at each wavevector, the first 6 carry 26, 20, 5, 1, 0 and 0%, and the other 78 together 47%.", "These are the 8 modes with the largest shares of the heat on this mesh of 189 wavevectors, each with its number of equivalent wavevectors, its frequency, speed and lifetime, and their joint share: branch 1 at q = (0, 1/3, 0), ×2, 9 cm⁻¹, 1.2 km/s, 20 ps, 4.3%; branch 1 at q = (1/7, 0, 0), ×2, 9 cm⁻¹, 1.4 km/s, 14 ps, 3.8%; branch 2 at q = (0, 0, 1/9), ×2, 10 cm⁻¹, 1.4 km/s, 14 ps, 3.5%; branch 2 at q = (0, 1/3, 1/9), ×4, 14 cm⁻¹, 1.4 km/s, 6.3 ps, 2.8%; branch 1 at q = (0, 0, 1/9), ×2, 10 cm⁻¹, 1.4 km/s, 10 ps, 2.8%; branch 2 at q = (1/7, 0, 0), ×2, 9 cm⁻¹, 1.1 km/s, 14 ps, 2.7%; branch 1 at q = (1/7, 0, −1/9), ×2, 9 cm⁻¹, 1.4 km/s, 7.9 ps, 2.4%; branch 1 at q = (0, 1/3, 1/9), ×4, 13 cm⁻¹, 1.3 km/s, 5.7 ps, 2.2%. The modes nearest Γ also stand for the longer waves that the mesh misses, so their shares, and those of the lowest frequencies, depend on the mesh. The four-phonon rates are sampled at random, so the lifetime and share of a mode that is scattered mostly that way can be far off.", "It would be 22% higher without four-phonon scattering, the same with one isotope of each element, and the same by relaxation times, which treat every collision as resisting the flow. Tunnelling between modes gives 69% of it, or 0.21 W/(m K), which is left out of the shares of the heat above. Our own correction for the longest sound waves, which phono3py's mesh samples poorly, gives 5% of the conductivity. In grains of 100 nm, whose walls scatter every phonon, it is 0.29 W/(m K), or 97% as much. That includes 0.21 W/(m K) of tunnelling, which was calculated again with the walls' scattering added to the modes' widths. Of the heat in those grains, tunnelling aside, half is carried below 31 cm⁻¹ and nine tenths below 258, and the lowest three branches carry 48%. With tunnelling, the conductivity within such a grain is 0.27 W/(m K) along a, 0.32 along b and 0.27 along c. Tunnelling isn't calculated again for the mean values without four-phonon scattering and with one isotope of each element, but is held at 0.21 W/(m K).", "By the fitted force constants, the lowest optical mode at Γ is 19 cm⁻¹, moving the atoms mostly along a, with 55% of its kinetic energy on Ag (29% on Ag2 and 16% on Ag3), 27% on Sb and 18% on S; and the lowest mode of the waves that double the cell, at q = (0, 1/2, 0), is 12 cm⁻¹, with 59% of its kinetic energy on Ag (20% on Ag2 and 19% on Ag3), 23% on Sb and 18% on S. Under 40 cm⁻¹ the fit can be off by tens of cm⁻¹, and can hide a weak instability. A mode can be low because its atoms are heavy, so these shares needn't show which atom is held most loosely.", "At 300 K its phonons are strongly damped. Heat then also shifts their frequencies, which is left out, and can change the value by a third or more.", "A separate calculation of its harmonic spectrum, by frozen waves, found no imaginary mode at its own wavevectors."]}, "run_times": {"this_property": ["Drawing of randomly displaced supercells: 5 s on 4 vCPUs (Intel Xeon).", "r²SCAN single point, 74 runs: from 11 s (84 atoms, 3 k-points) to 89 s (140 atoms, 2×2×2 k-mesh) on 16 vCPUs, summing to 35 min.", "r²SCAN DFPT permittivity and Born charges with their ground state (28 atoms, 24 k-points, further k-points of its own for the field's response): 4.0 min on 16 vCPUs (AMD EPYC).", "phono3py and FourPhonon, phonon Boltzmann transport with three-phonon scattering and randomly sampled four-phonon processes, after a fit of force constants to given forces (28 atoms, 189 three-phonon q-points): 9.1 min on 16 vCPUs (AMD EPYC).", "Together these used 13 vCPU-hours."]}}